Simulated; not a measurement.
{"formula": "RbTlInCl6", "space_group": "P312", "property": "magnetic ground state among collinear orders", "method": {"name": "r²SCAN+rVV10", "program": "dft", "known_error": "On insulators without a U in our tests, it told rightly whether a magnet has a net moment or is an antiferromagnet in 124 of 135, missed measured ordered moments by 0.4 μB on average, and gave an order to 9 of 22 that really have none. Its competing phases and elements may have used any of our builds. Put on one zero, their energies agreed within 0.13 meV per atom in nine of ten, but about one magnetic run in fifty ended in another state."}, "notes": ["The moments are spins alone, and a site's is that within a sphere whose radius is about 0.4 of its atom's shortest bond.", "The values with spin–orbit coupling rest on a further run, with no atom moved and the spins started along c. All the others leave it out."], "caution": "Some of these results are doubtful; see the notes after them.", "structure": {"cell": {"a": 7.011, "c": 6.832}, "sites": [["Rb", "1a", 0, 0, 0], ["Tl", "1d", "1/3", "2/3", 0.5], ["In", "1f", "2/3", "1/3", 0.5], ["Cl", "6l", 0.386, 0.0318, 0.7189]], "relaxed_in": "r²SCAN+rVV10", "starting_structure": "a calculated one from the Alexandria database"}, "values": {"magnetic_order": "antiferromagnetic", "kind_of_order_is_decided_in_this_method": true, "net_moment_μB_per_formula_unit": 0.0, "site_moments_μB": {"Tl": [0.29, -0.29], "Cl": [0.08, -0.08]}, "with_spin_orbit": {"sizes_of_spin_moments_μB": {"Tl": 0.29}}, "without_it_on_the_same_k_points": {"sizes_of_spin_moments_μB": {"Tl": 0.29}}, "list_of_orders": [{"order": "the ground state's order (spins opposed in all of the Tl–Tl pairs at 6.83 Å and 2/3 at 7.01 Å)", "energy_meV_per_magnetic_atom": -2.7}, {"order": "spins opposed in none of the Tl–Tl pairs at 6.83 Å and 2/3 at 7.01 Å", "energy_meV_per_magnetic_atom": -2.5}, {"order": "spins opposed in all of the Tl–Tl pairs at 6.83 Å and none at 7.01 Å", "energy_meV_per_magnetic_atom": -2.0}, {"order": "parallel spins", "energy_meV_per_magnetic_atom": 0}]}, "ground_state": {"method": "r²SCAN+rVV10", "program": "dft", "energy_above_hull_meV_per_atom": 93}, "notes_on_the_results": {"notes": ["By their coarse meshes of k-points, the list's energies can be several meV off.", "Spins are opposed in all of the Tl–Tl pairs at 6.83 Å and in 2/3 at 7.01 Å. The spins form alternating (101) layers, 4.5 Å apart. With its spins parallel, the net moment is 1.00 μB per formula unit, which counts the spin outside the spheres too.", "This is the lowest state found from five collinear starts. The list's distances and energies, per Tl, are from rougher runs with fewer k-points, on the structure relaxed from parallel spins. With the full k-points, and relaxed only where that promised a gain, this state lies 2.7 meV per Tl below parallel spins. Relaxing this order promised next to no gain, so its structure is the one to which the parallel start relaxed. The list leaves out the state without moments, which lies at +85.", "In r²SCAN+rVV10, a gap as narrow as this crystal's is often half the real one, or less.", "By the formula's charges, its Tl has a partly filled s shell, so in the real crystal those ions may split into two valences, and have no moments. In our tests the lowest forms of BaBiO₃, SrBiO₃ and BiO₂ had two Bi sites and no moments."]}}